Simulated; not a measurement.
{"formula": "LaZr2Rh2", "space_group": "I4/mmm", "property": "Bader charges", "method": {"name": "r²SCAN, with Bader's analysis of the density", "program": "our DFT code", "known_error": "In our tests on over 100 crystals, our DFT code's and VASP's mean charges of an element differed by 0.01 e in the median, and by about 0.3 e at most, in perchlorates, where our DFT code's match a calculation with all the electrons."}, "notes": ["A Bader charge is not an oxidation state: in a salt it's usually smaller, and in an alloy it also counts how the atoms share the space.", "Our own script averages the atoms' charges, and gives any maximum of the density on a bond between two like atoms of a non-metal or metalloid to those atoms.", "Electrons between the atoms, as in an electride, count as an atom's unless the density has a maximum there."], "structure": {"cell": {"a": 4.569, "c": 10.866}, "sites": [["La", "2a", 0, 0, 0], ["Zr", "4d", 0, 0.5, 0.25], ["Rh", "4e", 0, 0, 0.3777]], "relaxed_in": "r²SCAN", "starting_structure": "a calculated one from the Alexandria database"}, "values": {"mean_charges_e": {"La": 1.35, "Zr": 1.27, "Rh": -1.95}, "mean_basin_volumes_Å3": {"La": 24.3, "Zr": 16.3, "Rh": 28.3}}, "ground_state": {"method": "r²SCAN", "program": "our DFT code", "energy_above_hull_meV_per_atom": 52, "magnetic_order": "none"}, "run_times": {"this_property": ["Our DFT code, r²SCAN single point with Bader charges (5 atoms, 864 k-points): 15 s on 4 vCPUs (AMD EPYC)."]}}